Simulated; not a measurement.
{"formula": "CaRu(PO4)2", "space_group": "C2/m", "property": "a calculation that gave no result", "of": {"calculation": "magnetocrystalline anisotropy", "settings": {"functional": "r2SCAN", "self-consistent": false}}, "method": {"name": "magnetocrystalline anisotropy, for the crystal as relaxed in r²SCAN", "program": "dft"}, "notes": ["The remaining notes are on the crystal's structure and ground state.", "r²SCAN can choose the wrong magnetic order, or give one to a crystal that really has none."], "caution": "The crystal's structure or ground state is in some doubt; see the notes after the results.", "structure": {"cell": {"a": 7.902, "b": 5.249, "c": 7.035, "beta": 92.2}, "sites": [["Ca", "2a", 0, 0, 0], ["Ru", "2c", 0, 0, 0.5], ["P", "4i", 0.3627, 0, 0.722], ["O", "4i", 0.243, 0, 0.5436], ["O", "4i", 0.2828, 0, 0.9115], ["O", "8j", 0.0243, 0.2564, 0.2899]], "relaxed_in": "r²SCAN", "starting_structure": "a calculated one from the Open Quantum Materials Database"}, "ground_state": {"method": "r²SCAN", "program": "dft", "energy_above_hull_meV_per_atom": 17, "magnetic_order": "antiferromagnetic"}, "notes_on_the_results": {"notes": ["The anisotropy is not settled, since second variation couldn't be solved, and self-consistent runs alone aren't made for an order of so low a symmetry. The finest k-mesh has 64 points, with a smearing of 0.05 eV.", "The remaining notes are on the crystal's structure and ground state.", "Without a U, the gap in r²SCAN of a compound with moments on an open d shell can be several times too narrow.", "The ground state leaves out spin–orbit coupling, which is strong on Ru, and can change or remove the moments, and with them the order and any gap."]}, "run_times": {"this_calculation": ["r²SCAN single point with force-theorem magnetic anisotropy, stopped by an error (24 atoms, 64 k-points, spin-polarised): 78 s on 16 vCPUs (AMD EPYC).", "r²SCAN single point (24 atoms, 64 k-points, spin-polarised): 19 s on 16 vCPUs (AMD EPYC).", "pymatgen, Ewald sums of magnetic dipoles: 1 s on 4 vCPUs (Intel Xeon).", "Together these used 26 vCPU-minutes."]}}